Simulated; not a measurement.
{"formula": "Ni2Zn3", "space_group": "P4/mmm", "property": "relaxed structure and formation energy", "method": {"name": "r²SCAN", "program": "dft", "known_error": "On alloys and other crystals with few anions or none in our tests, it missed measured formation enthalpies by 0.05 eV per atom and volumes by 1.5% on average. Its competing phases and elements may have used any of our builds. Put on one zero, their energies agreed within 0.13 meV per atom in nine of ten, but about one magnetic run in fifty ended in another state."}, "notes": ["DFT took every step of the relaxation. No distortion of lower symmetry was looked for, except any that an order of spins or orbitals brings, so the crystal may be unstable against one.", "The hull is built from a list of measured and predicted phases of these elements, in the same method. Most of those were relaxed by a learned potential and then loosely by DFT, which in a few left the potential's cell as it was.", "In our tests the cohesive energies of 22 transition metals missed by 0.4 eV per atom on average, and a compound carries its elements' errors in proportion.", "The states at the Fermi level are averaged over about 0.1 eV.", "A label such as Ni1 counts that element's sites, in the structure's order.", "The formation energy is relative to ferromagnetic fcc Ni and hcp Zn.", "Our list of phases has no other structure of this formula, so none was compared."], "caution": "Some of these results are doubtful; see the notes after them.", "structure": {"cell": {"a": 2.875, "c": 14.571}, "sites": [["Ni", "2g", 0, 0, 0.2116], ["Ni", "2g", 0, 0, 0.4042], ["Zn", "1a", 0, 0, 0], ["Zn", "1d", 0.5, 0.5, 0.5], ["Zn", "2h", 0.5, 0.5, 0.1151], ["Zn", "2h", 0.5, 0.5, 0.3075]], "relaxed_in": "r²SCAN", "before_relaxation": {"source": "a calculated one from the Alexandria database", "space_group": "P4/mmm", "cell": {"a": 2.924, "c": 14.772}, "sites": [["Ni", "2g", 0, 0, 0.2119], ["Ni", "2g", 0, 0, 0.4042], ["Zn", "1a", 0, 0, 0], ["Zn", "1d", 0.5, 0.5, 0.5], ["Zn", "2h", 0.5, 0.5, 0.1154], ["Zn", "2h", 0.5, 0.5, 0.3079]]}}, "values": {"formation_energy_eV_per_atom": -0.195, "energy_above_hull_meV_per_atom": 39, "cohesive_energy_eV_per_atom": 2.94, "band_gap_eV": 0.0, "states_at_fermi_level_per_eV_per_atom": 0.42, "unenhanced_sommerfeld_coefficient_mJ_per_K2_per_mol_of_atoms": 0.99, "density_g_per_cm3": 8.65, "volume_Å3_per_atom": 12.04, "magnetic_order": "none", "dimensions_of_bonding": 3, "is_polar": false, "nearest_neighbours_Å": {"Ni–Zn": 2.47, "Zn–Zn": 2.64}, "neighbours": {"Ni1": "8 Zn at 2.47 Å and 5 Ni (1 at 2.81 and 4 at 2.87 Å)", "Ni2": "8 Zn at 2.47 Å and 6 Ni (1 at 2.79, 1 at 2.81 and 4 at 2.87 Å)", "Zn1": "12 Zn (8 at 2.64 and 4 at 2.87 Å)", "Zn2": "8 Ni at 2.47 Å and 6 Zn (2 at 2.80 and 4 at 2.87 Å)", "Zn3": "4 Ni at 2.47 Å and 9 Zn (4 at 2.64, 1 at 2.80 and 4 at 2.87 Å)", "Zn4": "8 Ni at 2.47 Å and 6 Zn (2 at 2.80 and 4 at 2.87 Å)"}, "lowest_mixture_of_other_formulas": [{"formula": "NiZn", "space_group": "P4/mmm", "share_of_atoms": 0.627, "formation_energy_eV_per_atom": -0.254, "structure_is_from": "the Materials Project"}, {"formula": "Ni16Zn53", "space_group": "Cmce", "share_of_atoms": 0.373, "formation_energy_eV_per_atom": -0.201, "structure_is_from": "the Materials Project"}], "energy_above_that_mixture_meV_per_atom": 39, "lower_form_from_a_second_start": {"space_group": "P4/mmm", "cell": {"a": 2.699, "c": 16.591}, "sites": [["Ni", "2g", 0, 0, 0.2129], ["Ni", "2g", 0, 0, 0.4044], ["Zn", "1a", 0, 0, 0], ["Zn", "1d", 0.5, 0.5, 0.5], ["Zn", "2h", 0.5, 0.5, 0.1172], ["Zn", "2h", 0.5, 0.5, 0.3089]]}}, "notes_on_the_results": {"notes": ["Started from a learned potential's guess instead, DFT relaxes the crystal into another form, with space group P4/mmm and 12.09 Å³ per atom, which is 6 meV per atom lower, and which the energy above the hull doesn't count.", "Neighbours in that form: Ni1 has 8 Zn (4 at 2.48 and 4 at 2.49 Å) and 4 Ni at 2.70 Å [cuboctahedron]. Ni2 has 8 Zn at 2.48 Å and 4 Ni at 2.70 Å [cuboctahedron]. Zn1 has 12 Zn (4 at 2.70 and 8 at 2.72 Å) [cuboctahedron]. Zn2 has 8 Ni at 2.48 Å and 4 Zn at 2.70 Å [cuboctahedron]. Zn3 has 4 Ni at 2.48 Å and 8 Zn (4 at 2.70 and 4 at 2.72 Å) [cuboctahedron]. Zn4 has 8 Ni (4 at 2.48 and 4 at 2.49 Å) and 4 Zn at 2.70 Å [cuboctahedron].", "The other values and the later notes are of the crystal, and not of that form.", "The relaxed crystal is itself among the listed phases, one from Alexandria.", "No lower state came from starting with parallel or opposed spins."]}, "run_times": {"relaxation_and_ground_state": ["The learned potential PET-OMat, first guess at the structure, which DFT may not use (10 atoms): 12 s on 4 vCPUs (AMD EPYC).", "r²SCAN single point, 20 runs: from 12 s (10 atoms, 400 k-points, light settings) to 52 s (10 atoms, 288 k-points, spin-polarised, light settings) on 4 vCPUs (Intel Xeon), summing to 8.9 min.", "r²SCAN single point, 4 runs (20 atoms, spin-polarised, light settings): from 9 s (196 k-points) to 11 s (200 k-points) on 16 vCPUs (AMD EPYC), summing to 40 s.", "r²SCAN relaxation (10 atoms, 392 k-points, 6 steps): 10 s on 16 vCPUs (AMD EPYC).", "r²SCAN relaxation, 2 runs (10 atoms, 6 steps): 15 s (128 k-points) and 33 s (324 k-points) on 4 vCPUs (Intel Xeon).", "r²SCAN single point with band energies (10 atoms, 392 k-points, bands at 198 k-points): 10 s on 16 vCPUs (AMD EPYC).", "Together these used 56 vCPU-minutes."]}}